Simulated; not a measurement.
{"formula": "Pr2Pd2O7", "space_group": "Fd-3m", "property": "band gap", "method": {"name": "HSE06, without phonons or spin–orbit coupling", "program": "our DFT code", "known_error": "We have no test on such crystals, and in our tests on nine compounds of Pd, Pt or Ir without moments, none an oxide, fluoride or chloride, HSE06 missed the measured gap by 0.3 eV on average, either way."}, "notes": ["Real 4f levels can lie within the gap, and absorb light below it.", "The remaining notes are on the crystal's structure and ground state.", "Pr is calculated as trivalent, with its 4f electrons held in the core, so their moment and levels are left out. Its PAW file is pslibrary's, regenerated with an added f projector that was set by agreement with VASP.", "Pr's filled 4f level can really lie above the anions' bands, and narrow the gap greatly. Pr₂O₃'s measured optical gap is 3.9 eV (quoted by Boust et al., arXiv:2110.00400), while in our test HSE06 gave 5.3 with Pr's 4f shell frozen."], "values": {"band_gap_eV": 2.12, "gap_type": "indirect", "valence_top_at": "X", "conduction_bottom_at": "Γ", "least_direct_gap_eV": 2.62, "least_direct_gap_at": "Γ"}, "structure": {"origin_choice": 2, "cell": {"a": 10.453}, "sites": [["Pr", "16c", 0, 0, 0], ["Pd", "16d", 0.5, 0.5, 0.5], ["O", "8a", 0.125, 0.125, 0.125], ["O", "48f", 0.4187, 0.125, 0.125]], "relaxed_in": "r²SCAN", "starting_structure": "a calculated one from the Alexandria database"}, "ground_state": {"method": "r²SCAN", "program": "our DFT code", "energy_above_hull_meV_per_atom": 0, "band_gap_eV": 0.86, "magnetic_order_without_4f_moments": "none"}, "run_times": {"this_property": ["Our DFT code, HSE06 single point with band energies (22 atoms, 4×4×4 k-mesh, bands at 1 k-point): 1.9 min on 16 vCPUs (Intel Xeon)."]}}